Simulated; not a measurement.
{"molecule": "Si(CH2tBu)F3", "what": "The cross section and rate for the ionisation of trifluoro(neopentyl)silane by electrons, with its polarisability, in the gas", "formula": "C5H11F3Si", "ligands": {"CH2tBu": "neopentyl"}, "about": "Each species is calculated as one molecule in vacuum, in its lowest form found. Molecules are chosen to fill series, and some have never been made.", "series": ["The ions of SiF3X, in the gas", "The ions of Si(CH2tBu)X3, in the gas"], "method": {"structure": "The lowest form found of the neutral, a singlet, from starts that the learned potential OrbMol-v2 proposed. It was relaxed in ωB97X-D3(BJ), in PySCF.", "cross_section": "The binary-encounter-Bethe (BEB) model of Kim and Rudd (Phys. Rev. A 50, 3954), a formula with no fitted constant, on the binding and kinetic energies of Hartree–Fock orbitals from PySCF 2.15.1. Those are in def2-TZVP. The level with the largest share (99%) of the orbital that ωB97X-D3(BJ)'s ion lacks is moved to ωB97M-V's vertical ionisation energy, as is any that lies above that, and the others keep Hartree–Fock's energies, which are often too deep. The rates depend strongly on those levels, so they're rougher than the peak. It's the total over all the ions that a collision gives, but leaves out excitation followed by autoionisation. Orbitals of like energies are listed together. Atoms beyond Ne have that basis uncontracted, and SBKJC core potentials, after Huo and Kim (Chem. Phys. Lett. 319, 576). Ionisation from those cores is left out.", "on_G₀W₀'s_levels": "The same sum, on ωB97X-D3(BJ)'s orbitals in that basis, with their binding energies from PySCF's G₀W₀ (density-fitted, by analytic continuation), and with no level moved. Each estimates a band of the photoelectron spectrum, without spin–orbit coupling, though beyond about 20 eV a real band often breaks up into satellites. Levels that DFT puts deeper than 40 eV only keep DFT's energies, and are marked so. A level's make-up is Löwdin's, in the free atoms' orbitals.", "dipole_and_polarisability": "ωB97M-V without its VV10 term, in PySCF, with all electrons in x2c-TZVPPall and diffuse functions. The polarisability is the electronic part alone, from the dipole in small static fields."}, "checks_against_measurements": ["On 13 measured peak cross sections of main-group molecules (etchants, CO2 and halides of Si, Ga, Ge and Sn), BEB on Hartree–Fock's levels is off by a mean of 1.54 Å² (20.6%), and it misses the limits that were set beforehand (20% in values, 50% in their differences, and 85% of those with the right sign). Its mean signed error is -9.8%, and its largest is 3.71 Å². Its differences between related molecules are 38% off, and 10 of the 11 that are clearly not zero have the right sign. On those 13, BEB on G₀W₀'s levels is off by 22.7%, and misses the limits too. On 7 more (alcohols, oxides of nitrogen and C2H2), which are too few to judge, the two are off by 12.5% and 20.6%, or 16.1% and 19.5% with a rough value for SiMe4.", "The rates, and the cross sections away from the peak, aren't checked.", "On 240 measured photoelectron bands up to 20 eV, of 50 small closed-shell molecules with no metal (matched in order), G₀W₀ is off by a mean of 0.24 eV (1.6%) and at most 1.0 eV, which passes the limit of 3% that was set beforehand. On 58 measured first bands of closed shells, many with heavy atoms, G₀W₀ is off by a mean of 0.15 eV (1.3%) and at most 0.5 eV, which passes the limit of 3% that was set beforehand. Radicals' aren't checked.", "On 16 measured polarisabilities (of hydrides, halides, three metallocenes and OsO4), ωB97M-V is off by a mean of 0.31 Å³ (3.6%), which passes the limit of 6% that was set beforehand, as do its trends. It had no case like this one, so this counts as unchecked."], "vertical_ionisation_energy_eV": {"ωB97M-V": 11.23, "PBE0-D3(BJ)": 10.95, "r²SCAN-D4": 10.68, "B2GP-PLYP-D3(BJ)": 11.25, "CCSD(T)": 11.43}, "Hartree–Fock_orbitals_[binding_eV,kinetic_eV,electrons]": [[12.4, 37.7, 2, "moved to the ionisation energy"], [12.9, 34.8, 4], [13.8, 31.5, 2], [14.3, 28.5, 4], [15.3, 28.0, 4], [16.8, 32.2, 4], [17.1, 28.4, 2], [17.5, 88.0, 2], [18.0, 79.9, 4], [18.7, 80.6, 4], [19.2, 67.8, 2], [20.1, 75.4, 4], [20.5, 42.1, 2], [22.1, 66.6, 2], [25.7, 34.5, 6], [30.5, 34.3, 2], [43.7, 102.5, 6], [305.7, 435.9, 10], [715.8, 1013.4, 6]], "BEB_cross_section_Å²": {"12 eV": 0.0687, "15 eV": 0.795, "20 eV": 3.67, "30 eV": 9.41, "50 eV": 15.0, "70 eV": 16.7, "100 eV": 16.9, "200 eV": 14.2, "500 eV": 8.71, "1000 eV": 5.38}, "its_peak": {"eV": 88, "Å²": 17.0}, "BEB_rate_coefficient_for_Maxwellian_electrons_m³_per_s": {"kT = 2 eV": {"value": 1.2e-16, "with_the_methods'_highest_and_lowest_ionisation_energies": [1.2e-16, 1.4e-16]}, "kT = 3 eV": {"value": 1.5e-15, "with_the_methods'_highest_and_lowest_ionisation_energies": [1.4e-15, 1.6e-15]}, "kT = 5 eV": {"value": 1.3e-14, "with_the_methods'_highest_and_lowest_ionisation_energies": [1.3e-14, 1.4e-14]}, "kT = 10 eV": {"value": 9e-14, "with_the_methods'_highest_and_lowest_ionisation_energies": [8.9e-14, 9.1e-14]}}, "on_G₀W₀'s_levels": {"G₀W₀_levels_[binding_eV,kinetic_eV,electrons,make-up]": [[11.6, 40.7, 2, "71% C 2p"], [12.1, 35.9, 4, "74% C 2p, 22% H 1s"], [13.0, 33.5, 2, "60% C 2p, 30% H 1s"], [13.5, 29.6, 4, "56% C 2p, 40% H 1s"], [14.3, 32.9, 2, "57% C 2p, 29% H 1s"], [14.6, 37.6, 2, "51% C 2p, 29% H 1s"], [15.3, 89.6, 2, "99% F 2p"], [15.5, 76.9, 2, "80% F 2p"], [15.7, 45.8, 2, "45% C 2p, 32% F 2p"], [15.7, 67.2, 2, "67% F 2p, 21% C 2p"], [16.2, 37.8, 2, "55% C 2p, 21% F 2p"], [16.3, 45.0, 2, "43% C 2p, 34% F 2p"], [16.3, 66.5, 2, "70% F 2p"], [16.5, 78.6, 2, "92% F 2p"], [17.1, 59.6, 2, "63% F 2p"], [18.0, 74.8, 4, "84% F 2p"], [18.5, 41.5, 2, "34% C 2p, 24% H 1s"], [19.9, 62.4, 2, "61% F 2p"], [22.7, 35.2, 6, "47% C 2s, 29% H 1s"], [26.3, 34.9, 2, "66% C 2s"], [37.5, 105.7, 4, "88% F 2s"], [38.3, 96.9, 2, "82% F 2s"], [279.7, 435.5, 10, "99% C 1s", "DFT's"], [674.0, 1012.8, 6, "100% F 1s", "DFT's"]], "BEB_cross_section_Å²": {"12 eV": 0.0301, "15 eV": 1.14, "20 eV": 4.82, "30 eV": 11.3, "50 eV": 17.2, "70 eV": 19.0, "100 eV": 19.1, "200 eV": 15.9, "500 eV": 9.68, "1000 eV": 5.97}, "its_peak": {"eV": 86, "Å²": 19.2}, "BEB_rate_coefficient_for_Maxwellian_electrons_m³_per_s": {"kT = 2 eV": 1.6e-16, "kT = 3 eV": 1.9e-15, "kT = 5 eV": 1.7e-14, "kT = 10 eV": 1.1e-13}, "agreement": "Its first level, at 11.61 eV, is 3% above ωB97M-V's vertical ionisation energy. Its peak is 13% above that on Hartree–Fock's levels, and its rate at kT = 3 eV is 31% above theirs."}, "in_ωB97M-V": {"dipole_moment_D": 2.71, "mean_polarisability_Å³": 12.5}, "atoms_in_ωB97X-D3(BJ)_Å": "Si 0.000 0.000 0.000; C -0.626 2.811 1.431; C -1.656 2.367 0.382; C -2.839 1.677 1.079; C -2.172 3.600 -0.378; C -1.005 1.401 -0.639; H 0.264 3.254 0.956; H -0.290 1.966 2.055; H -1.062 3.564 2.106; H -2.518 0.787 1.642; H -3.322 2.368 1.788; H -3.599 1.361 0.346; H -2.894 3.310 -1.158; H -1.344 4.141 -0.865; H -2.676 4.299 0.308; H -1.777 0.979 -1.305; H -0.319 1.964 -1.299; F 1.427 0.467 0.512; F -0.674 -0.795 1.197; F 0.260 -1.054 -1.157", "run_times": ["ωB97X-D3(BJ) relaxations of a neutral species, with its vibrations, and its single points in four functionals and with spin–orbit coupling, and its ions at that structure, its Hartree–Fock orbitals and its dipole in small fields, in PySCF (20 atoms): 781 s on 8 vCPUs (AMD EPYC).", "ωB97X-D3(BJ) single points of a neutral and its cation, with the neutral's Hartree–Fock orbitals and G0W0 levels, in PySCF (20 atoms): 225 s on 8 vCPUs (AMD EPYC)."]}